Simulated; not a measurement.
{"formula": "Sr3Hf2O7", "space_group": "I4/mmm", "property": "surface energy and band edges", "of": {"face": "(0 0 1)", "termination": "O, with Sr at 0.25 Å beneath it as cut"}, "method": {"name": "r²SCAN on a slab, with HSE06 for the band edges that are marked so", "program": "dft", "known_error": "In our tests on ten faces, ionisation energies were on average 0.4 eV off in HSE06 and 0.8 in r²SCAN, and up to 1.1 and 1.7 too low (MgO), and seven faces' affinities 0.3 and 0.4 eV off on average, and up to 0.9 and 1.2; the surface energy is untested."}, "notes": ["The band edges are the crystal's own, and leave out the face's states in the gap.", "The cut breaks 11.9 Sr–O (2.40 Å) bonds per nm², for the two new faces together.", "The slab is bare and stoichiometric. A learned potential (PET-OMat) chose its cut and starting positions, from which r²SCAN relaxed it, with its middle held. A reconstruction may have been missed.", "The values leave out spin–orbit coupling.", "The remaining notes are on the crystal's structure and ground state.", "The gap in r²SCAN is typically 20 to 30% too narrow, by our tests."], "caution": "Some of these results are doubtful; see the notes after them.", "structure": {"cell": {"a": 4.108, "c": 20.902}, "sites": [["Sr", "2a", 0, 0, 0], ["Sr", "4e", 0, 0, 0.1865], ["Hf", "4e", 0, 0, 0.4004], ["O", "2b", 0, 0, 0.5], ["O", "4e", 0, 0, 0.3014], ["O", "8g", 0, 0.5, 0.0979]], "relaxed_in": "r²SCAN", "starting_structure": "a calculated one from the Alexandria database", "slab": {"atoms": 24, "thickness_A": 20.9, "surface_cell": {"a": 4.11, "b": 4.11, "gamma": 90.0}}}, "values": {"surface_energy_J_per_m2": 0.93, "ionisation_energy_eV": 4.62, "electron_affinity_eV": 0.34, "ionisation_energy_hse06_eV": 5.27, "electron_affinity_hse06_eV": 0.0, "gap_at_face_eV": 3.83, "empty_surface_states_below_conduction_bottom_eV": 0.45, "tensile_surface_stress_averaged_over_directions_N_per_m": 1.6, "outer_atoms_move_out_from_slab_middle_A": {"O": -0.01}}, "ground_state": {"method": "r²SCAN", "program": "dft", "energy_above_hull_meV_per_atom": 27, "magnetic_order": "none"}, "notes_on_the_results": {"notes": ["The lowest of the face's empty states lies only 0.78 eV under the vacuum level, and so may reach well outside the face.", "The remaining notes are on the crystal's structure and ground state.", "Another structure of this formula, one from the Materials Project in space group Ccce, lies 15 meV per atom below the crystal."]}, "run_times": {"this_property": ["The learned potential PET-OMat, first guess at the structure, which DFT may not use (12 atoms): 9 s on 4 vCPUs (AMD EPYC).", "The learned potential PET-OMat, screening and relaxations of candidate slabs, 3 runs (at most 128 atoms): from 68 s (1 face) to 9.4 min (14 faces) on 16 vCPUs (AMD EPYC), summing to 13 min.", "r²SCAN relaxation in a fixed cell, 2 runs (16 k-points, cell with vacuum): 7 s (12 atoms, 4 steps) and 14 s (24 atoms, 3 steps) on 4 vCPUs (AMD EPYC).", "r²SCAN relaxation in a fixed cell, 4 runs (cell with vacuum): from 28 s (48 atoms, 9 k-points, 5 steps) to 87 s (120 atoms, 4 k-points, 8 steps) on 16 vCPUs (AMD EPYC), summing to 3.3 min.", "r²SCAN single point, 7 runs: from 5 s (12 atoms, 9 k-points, cell with vacuum) to 59 s (48 atoms, 8 k-points, cell with vacuum) on 4 vCPUs (AMD EPYC), summing to 2.0 min.", "r²SCAN single point, 5 runs (cell with vacuum): from 19 s (48 atoms, 9 k-points) to 66 s (120 atoms, 6 k-points) on 16 vCPUs (AMD EPYC), summing to 3.0 min.", "r²SCAN single point with band energies, 3 runs (cell with vacuum): from 13 s (24 atoms, 25 k-points, bands at 23 k-points) to 2.4 min (120 atoms, 6 k-points, bands at 17 k-points) on 16 vCPUs (AMD EPYC), summing to 4.2 min.", "r²SCAN single point with band energies (12 atoms, 49 k-points, bands at 1 k-point): 4 s on 4 vCPUs (AMD EPYC).", "HSE06 single point with band energies (12 atoms, 49 k-points, bands at 2 k-points): 11 s on 16 vCPUs (AMD EPYC).", "HSE06 single point, 3 runs (cell with vacuum): from 7 s (12 atoms, 9 k-points) to 2.1 min (72 atoms, 4 k-points) on 16 vCPUs (AMD EPYC), summing to 4.3 min.", "Together these used 7.5 vCPU-hours.", "These runs were for 3 cuts of its faces together."]}}